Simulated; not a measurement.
{"formula": "Eu2MgH6", "space_group": "P-3m1", "property": "Mössbauer parameters", "of": {"nucleus": "151Eu"}, "method": {"name": "r²SCAN", "program": "dft", "known_error": "In our tests its isomer shifts missed 26 measured ones by 1.3 mm/s on average, of a range of 14."}, "notes": ["The parameters are for atoms at rest. Velocities are for the γ ray of 21.54 keV. The coupling is eQVzz, for the ground level's tabulated quadrupole moment Q of +903 mb (Stone, IAEA, INDC(NDS)-0833, 2021).", "The isomer shift is against EuF₃, from the density at the nucleus by a straight line that is fitted to the measured shifts of 26 sites. It spreads the shifts of Eu(II) about half as widely again as they are measured. For Eu(III) it has held only in oxides and a fluoride. Beside Cl and Br, r²SCAN left that ion partly divalent, and its shift 4 mm/s too low. We haven't compared this nucleus's calculated couplings with measured ones.", "Spin–orbit coupling is left out, which can move the gradients at and beside Eu. In our tests it moved some heavy elements' by next to nothing, and Bi's in Bi₂Se₃ by over half.", "The gradients are those of the magnetic state, whose order, uneven filling of the orbitals or slight distortion can give a site a gradient or an asymmetry that the structure's symmetry forbids.", "The remaining notes are on the crystal's structure and ground state.", "r²SCAN can make the volume of a compound of divalent Eu 5% too small.", "r²SCAN puts europium's filled 4f states too high, so the real gap may be much wider than r²SCAN's.", "r²SCAN can choose the wrong magnetic order, or give one to a crystal that really has none."], "values": {"sites": {"Eu": {"isomer_shift_mm_per_s": -11.7, "quadrupole_coupling_mm_per_s": -12.44, "Vzz_1e21_V_per_m2": -9.9, "asymmetry": 0, "Vzz_axis": "along c"}}}, "structure": {"cell": {"a": 5.382, "c": 4.068}, "sites": [["Eu", "2d", "1/3", "2/3", 0.2612], ["Mg", "1a", 0, 0, 0], ["H", "6i", 0.1797, 0.8203, 0.7627]], "relaxed_in": "r²SCAN", "starting_structure": "a calculated one from the Materials Project"}, "ground_state": {"method": "r²SCAN", "program": "dft", "energy_above_hull_meV_per_atom": 7, "magnetic_order": "ferromagnetic"}, "notes_on_the_results": {"notes": ["No hyperfine field is given, since in our tests at Eu and Gd its contact part was 3 to 8 times the whole measured field."]}, "run_times": {"this_property": ["r²SCAN single point with electric field gradients (9 atoms, 480 k-points, spin-polarised): 25 s on 4 vCPUs (AMD EPYC)."]}}